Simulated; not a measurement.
{"formula": "K5SnSb3", "space_group": "P2_1/c", "property": "relaxed structure and formation energy", "method": {"name": "r²SCAN+rVV10", "program": "dft"}, "notes": ["A learned potential took the relaxation's first steps, and DFT finished it. No distortion of lower symmetry was looked for, except any that an order of spins or orbitals brings, so the crystal may be unstable against one.", "The values with spin–orbit coupling rest on a further run, with no atom moved. All the others leave it out.", "The hull is built from a list of measured and predicted phases of these elements, in the same method. Most of those were relaxed by a learned potential and then loosely by DFT, which in a few left the potential's cell as it was.", "A label such as K1 counts that element's sites, in the structure's order.", "The formation energy is relative to bcc K, grey Sn and rhombohedral Sb.", "Our list of phases has no other structure of this formula, so none was compared.", "Without spin–orbit coupling, a narrow gap in r²SCAN+rVV10 of a compound of Sb, Te, Hg or Tl can be too wide as well as too narrow."], "structure": {"cell": {"a": 9.79, "b": 8.614, "c": 18.785, "beta": 121.28}, "sites": [["K", "4e", 0.0014, 0.1787, 0.4214], ["K", "4e", 0.06, 0.5014, 0.7581], ["K", "4e", 0.2895, 0.003, 0.0897], ["K", "4e", 0.3188, 0.1665, 0.741], ["K", "4e", 0.4088, 0.5158, 0.0767], ["Sn", "4e", 0.3372, 0.6439, 0.4126], ["Sb", "4e", 0.0727, 0.74, 0.9194], ["Sb", "4e", 0.3474, 0.7353, 0.2706], ["Sb", "4e", 0.3554, 0.1923, 0.9346]], "relaxed_in": "r²SCAN+rVV10", "before_relaxation": {"source": "a measured one from the Crystallography Open Database", "space_group": "P2_1/c", "cell": {"a": 9.749, "b": 8.665, "c": 18.74, "beta": 121.25}, "sites": [["K", "4e", 0.0007, 0.1778, 0.4212], ["K", "4e", 0.0612, 0.5036, 0.7578], ["K", "4e", 0.2871, 0.0041, 0.0895], ["K", "4e", 0.3183, 0.164, 0.7403], ["K", "4e", 0.412, 0.5177, 0.0769], ["Sn", "4e", 0.3385, 0.6427, 0.4134], ["Sb", "4e", 0.0749, 0.7408, 0.9197], ["Sb", "4e", 0.3492, 0.7337, 0.2724], ["Sb", "4e", 0.3558, 0.1882, 0.9347]]}}, "values": {"formation_energy_eV_per_atom": -0.56, "energy_above_hull_meV_per_atom": 0, "cohesive_energy_eV_per_atom": 2.39, "band_gap_eV": 0.85, "gap_is_direct": false, "least_direct_gap_eV": 0.92, "density_g_per_cm3": 3.33, "volume_Å3_per_atom": 37.61, "magnetic_order": "none", "formation_energy_with_spin_orbit_eV_per_atom": -0.561, "band_gap_with_spin_orbit_eV": 0.76, "least_direct_gap_with_spin_orbit_eV": 0.83, "dimensions_of_bonding": 3, "is_polar": false, "nearest_neighbours_Å": {"Sn–Sb": 2.83, "K–Sb": 3.46}, "neighbours": {"K1": "4 Sb at 3.46 to 3.68 Å and 8 K at 3.74 to 4.28 Å", "K2": "6 Sb at 3.53 to 4.26 Å, 7 K at 3.74 to 4.46 Å and 2 Sn at 3.74 and 4.12 Å", "K3": "6 Sb at 3.58 to 4.11 Å, 5 K at 3.78 to 4.40 Å and 2 Sn at 3.81 and 3.87 Å", "K4": "4 Sb (1 at 3.47 and 3 at 3.49 Å), 7 K at 3.78 to 4.25 Å and 1 Sn at 4.12 Å", "K5": "4 Sb at 3.49 to 3.70 Å, 7 K at 3.89 to 4.46 Å and 2 Sn at 4.00 and 4.04 Å [1 more Sb at 4.41 Å]", "Sn": "4 Sb (1 at 2.83, 1 at 2.84 and 2 at 2.92 Å), 7 K at 3.74 to 4.12 Å and 1 Sn at 4.03 Å", "Sb1": "1 Sn at 2.84 Å and 8 K at 3.46 to 4.11 Å", "Sb2": "1 Sn at 2.83 Å and 7 K at 3.48 to 3.90 Å [1 more K at 4.26 Å]", "Sb3": "2 Sn at 2.92 Å (87° apart) and 8 K at 3.47 to 4.13 Å"}, "lowest_mixture_of_other_formulas": [{"formula": "K8SnSb4", "space_group": "Fd-3m", "share_of_atoms": 0.481, "formation_energy_eV_per_atom": -0.584, "structure_is_from": "the Materials Project"}, {"formula": "K2SnSb", "space_group": "Pbcm", "share_of_atoms": 0.296, "formation_energy_eV_per_atom": -0.516, "structure_is_by_analogy": true}, {"formula": "KSb", "space_group": "P2_1/c", "share_of_atoms": 0.222, "formation_energy_eV_per_atom": -0.567, "structure_is_from": "the Materials Project"}], "energy_above_that_mixture_meV_per_atom": 0}, "measured": ["Measured at an unlisted temperature: a = 9.749 Å, b = 8.665 Å, c = 18.740 Å and β = 121.25° (Eisenmann and Klein, Zeitschrift für Kristallographie 196, 213, 1991; COD 8104294). The relaxed volume is the same. In the measured cell, the relaxed fractional coordinates put every atom within 0.04 Å of its measured place.", "Measured: volume 37.59 Å³/atom (diffraction)."], "notes_on_the_results": {"notes": ["The relaxed crystal is itself among the listed phases, one from the Materials Project, and the Materials Project or the COD lists a sample in its space group.", "No moments survive from a start with parallel spins.", "The band gap is indirect, from Γ to the zone-boundary point k = (0, 0.5, 0). The least direct gap lies at Γ. Here k is in the reciprocal axes of the conventional cell."], "on_the_method": {"known_error": "On compounds with a large volume per atom in our tests, it missed measured formation enthalpies by 0.06 eV per atom and volumes by 1.7% on average. Its competing phases and elements may have used any of our builds. Put on one zero, their energies agreed within 0.13 meV per atom in nine of ten, but about one magnetic run in fifty ended in another state."}}, "run_times": {"relaxation_and_ground_state": ["The learned potential PET-MAD, first guess at the structure, which DFT may not use (36 atoms): 19 s on 4 vCPUs (AMD EPYC).", "r²SCAN+rVV10 single point, 2 runs (36 atoms): 11 s (12 k-points) and 19 s (8 k-points, spin-polarised) on 16 vCPUs (AMD EPYC).", "r²SCAN+rVV10 relaxation, 2 runs (36 atoms): 30 s (36 k-points, 2 steps) and 42 s (18 k-points, 6 steps) on 16 vCPUs (AMD EPYC).", "r²SCAN+rVV10 single point with band energies, 5 runs (36 atoms, 18 k-points): from 20 s (bands at 9 k-points) to 44 s (bands at 67 k-points) on 16 vCPUs (AMD EPYC), summing to 2.7 min.", "r²SCAN+rVV10+SOC single point with band energies (36 atoms, 12 k-points, bands at 12 k-points): 72 s on 16 vCPUs (AMD EPYC).", "Together these used 91 vCPU-minutes."]}}